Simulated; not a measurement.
{"formula": "Pd2AgSe", "space_group": "Cmcm", "property": "plasma frequency and Fermi velocity", "method": {"name": "r²SCAN", "program": "The DFT code and BoltzTraP2 26.3.1", "known_error": "In our tests on 28 metals, its plasma frequencies missed the measured ones by 13% in the median and were mostly too high, most of all in the magnets Fe and FeSn, at 1.7 and 2.6 times the measured."}, "notes": ["BoltzTraP2 interpolated the bands from 648 irreducible k-points. The sums over the Fermi surface are at 300 K, without spin–orbit coupling. The plasma frequency is Drude's, unscreened. All electrons are taken to have one mean free path λ, which isn't calculated. Correlations that make electrons heavier are left out."], "values": {"plasma_frequency_eV": 4.67, "rms_fermi_velocity_1e5_m_per_s": 5.15, "resistivity_times_mean_free_path_1e-16_ohm_m2": 12.6, "lowest_plasma_frequency_eV": 4.18, "highest_plasma_frequency_eV": 5.03, "resistivity_times_mean_free_path_along_best_axis_1e-16_ohm_m2": 11.2, "resistivity_times_mean_free_path_along_worst_axis_1e-16_ohm_m2": 16.2}, "structure": {"cell": {"a": 3.655, "b": 12.866, "c": 5.86}, "sites": [["Pd", "8f", 0, 0.1231, 0.0092], ["Ag", "4c", 0, 0.4849, 0.25], ["Se", "4c", 0, 0.7144, 0.25]], "relaxed_in": "r²SCAN", "starting_structure": "a calculated one from the Alexandria database"}, "ground_state": {"method": "r²SCAN", "program": "dft", "energy_above_hull_meV_per_atom": 106, "magnetic_order": "none"}, "notes_on_the_results": {"notes": ["The plasma frequency is 5.03 eV along c, 4.75 along a and 4.18 along b, with a root mean square of 4.67. On their own k-mesh, these sums have 0.54 states per eV and atom at the Fermi level.", "The resistivity times λ is 11.2 × 10⁻¹⁶ Ω m² along c, 11.3 along a and 16.2 along b, with a harmonic mean of 12.6."]}, "run_times": {"this_property": ["r²SCAN single point with band energies (8 atoms, 360 k-points, bands at 120 k-points): 33 s on 4 vCPUs (Intel Xeon).", "r²SCAN single point with band energies, 4 runs (8 atoms, 360 k-points): from 10 s (bands at 648 k-points) to 23 s (bands at 320 k-points) on 16 vCPUs, summing to 69 s.", "BoltzTraP2, band interpolation and Boltzmann transport, 3 runs (8 atoms, 6 bands): from 6 s (120 irreducible k-points) to 7 s (261 irreducible k-points) on 4 vCPUs (AMD EPYC), summing to 19 s.", "Together these used 22 vCPU-minutes."]}}